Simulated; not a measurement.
{"formula": "Mg2GeSiN4", "space_group": "Pmn2_1", "property": "point defect", "of": {"defect": "Si vacancy"}, "method": {"name": "HSE06 supercell at one k-point, with the atoms held where r²SCAN left them after a search in PBEsol, and corrected for its size", "program": "VASP 6.6.1, with our DFT code for the band gap and the permittivities, and pydefect 0.10.1 for the correction", "known_error": "This sort of defect wasn't checked systematically, but donors' levels deeper than 0.1 eV were 0.3 eV from measured ones on average, and anion vacancies' 0.5 eV."}, "notes": ["Charges from +4 to −4 were calculated, in a supercell of 64 atoms whose images lie 9.8 Å apart. There, at one mean-value k-point, away from Γ, VASP relaxed 70 defect structures with PBEsol, and then, with r²SCAN, the best at each charge that the defect held. A relaxation stops, often at its first step in the second functional, once it is predicted to gain under 4 meV more in the first or 8 meV in the second, and that gain is counted. One that runs out of steps may have up to 50 meV left. The size correction (after Kumagai and Oba) uses a static permittivity of 7.2 to 9.1 by axis.", "The remaining notes are on the crystal's structure and ground state.", "The gap in r²SCAN is typically 20 to 30% too narrow, by our tests."], "caution": "Some of these results are doubtful; see the notes after them.", "values": {"host_band_gap_eV": 3.97, "stable_charges": [4, 3, 2, 1, 0, -1, -3, -4], "further_charges_may_be_stable": true, "transition_levels": [{"charges": "+4/+3", "above_valence_band_eV": 0.11, "below_conduction_band_eV": 3.86}, {"charges": "+3/+2", "above_valence_band_eV": 0.3, "below_conduction_band_eV": 3.67}, {"charges": "+2/+1", "above_valence_band_eV": 1.06, "below_conduction_band_eV": 2.91}, {"charges": "+1/0", "above_valence_band_eV": 1.83, "below_conduction_band_eV": 2.14}, {"charges": "0/-1", "above_valence_band_eV": 2.41, "below_conduction_band_eV": 1.56}, {"charges": "-1/-3", "above_valence_band_eV": null, "below_conduction_band_eV": null}, {"charges": "-3/-4", "above_valence_band_eV": null, "below_conduction_band_eV": null}]}, "structure": {"cell": {"a": 6.137, "b": 5.701, "c": 5.083}, "sites": [["Mg", "4b", 0.2497, 0.1688, 0], ["Ge", "2a", 0, 0.3494, 0.4904], ["Si", "2a", 0, 0.657, 0.99], ["N", "2a", 0, 0.377, 0.1261], ["N", "2a", 0, 0.6393, 0.6487], ["N", "4b", 0.2395, 0.8121, 0.0858]], "relaxed_in": "r²SCAN", "starting_structure": "a calculated one from the Alexandria database"}, "ground_state": {"method": "r²SCAN", "program": "our DFT code", "energy_above_hull_meV_per_atom": 55, "magnetic_order": "none"}, "notes_on_the_results": {"notes": ["VASP then ran HSE06 on nine of the defect's structures and on the perfect cell, with the atoms held. Those are the states that were stable in r²SCAN or might become so, and the hybrid hasn't tested any other charge. The valence-band top is the perfect cell's highest level, moved by r²SCAN's step from its k-point to the true top, and the gap of 4.0 eV is HSE06's by our DFT code.", "A hybrid can put a charge's structures and spins in another order than r²SCAN does, and tends to favour bonds between anions. So any other one that r²SCAN had relaxed was to be repeated too, if by r²SCAN's differences of energy it would come within 0.2 eV of being stable in HSE06, or within 0.8 eV where it has more such bonds than r²SCAN's choice. That added one run, at a charge of 0, but that changes none of the stable states.", "As the Fermi level rises through the gap, the defect's charge goes from +4 to +3, then +2, then +1, then 0, then −1, then −3, then −4. (+4/+3) lies 0.11 eV above the valence-band top and 3.86 eV below the conduction-band bottom. (+3/+2) lies 0.30 eV above the valence-band top and 3.67 eV below the conduction-band bottom. (+2/+1) lies 1.06 eV above the valence-band top and 2.91 eV below the conduction-band bottom. (+1/0) lies 1.83 eV above the valence-band top and 2.14 eV below the conduction-band bottom. (0/−1) lies 2.41 eV above the valence-band top and 1.56 eV below the conduction-band bottom.", "At a charge of −4, its 4 nearest N (at first 1.74 to 1.78 Å away) move by 0.2 to 0.5 Å outwards. At a charge of −3, with one unpaired electron and 76% of the atoms' spin on one N, its 4 nearest N (at first 1.74 to 1.78 Å away) move about 0.35 Å outwards. At a charge of −1, with one unpaired electron and 66% of the atoms' spin on one N, one N atom nearby moves 1.8 Å, into the empty site, and then has 2 N at 1.39 to 1.45 Å. At a charge of 0, one N atom nearby moves 2.7 Å, into the empty site, and then has 2 N at 1.30 to 1.38 Å, while one other N atom moves 1.6 Å, and 4 atoms have between them formed 3 N–N bonds of 1.30 to 1.38 Å. At a charge of +1, with one unpaired electron and 52% of the atoms' spin on one N, one N atom nearby moves 2.2 Å, into the empty site, and then has 3 N at 1.41 to 1.44 Å.", "At a charge of 0, HSE06 leaves a force of 1.4 eV/Å, net of any in the perfect cell, on an atom, so that state might gain up to some tenths of an eV by relaxing.", "At a charge of −2 or above, the vacancy's holes can bond the anions around it in many ways. So further starting structures brought those anions together, or moved one towards the empty site. The most promising new structures, if any, were also relaxed in r²SCAN, and count where it finds them clearly lower. A still lower one isn't ruled out. That near the valence-band top, and at so high a charge, (+4/+3) may not lie in the gap at all, given the error of the correction for the cell's size.", "At a charge of +1 it has in effect become N on Si's site beside a vacancy of N. No barrier to that change was calculated, so a plain vacancy may persist, with other levels. Only the nearest neighbours are listed, so longer bonds may be left out.", "The study in r²SCAN has these doubts, which the hybrid hasn't tested. With the Fermi level at the conduction-band bottom, Ge on Si's site and a distant vacancy of Ge together cost 0.9 eV less, so there this vacancy may turn into such a pair.", "The charge +3 is stable by only 0.10 eV, which is within this method's error, so it may not be stable at all. In the study in r²SCAN, the last hole at a charge of +4 and +3 is bound hardly more deeply, if at all, than one that traps itself in the perfect crystal, which gains perhaps 0.25 eV with its self-interaction avoided. So it may belong or pass to the host, and those charges may not be stable. HSE06 often makes so wide a gap too narrow, by a few tenths of an eV or, in the widest, by over 2 eV, so levels may lie further from one edge or both than is given, and one just inside the true gap may be missed.", "Separate calculations, on this crystal or similar ones, suggest that, at a charge of −2, −3 or −4, the vacancy may have a lower structure than this search found, in which an atom of another element has left its own site for the empty one. So the values that this is estimated to change most aren't given, and others may be off by some tenths of an eV. The other values and notes are for the structures that were found, which may persist behind a barrier that wasn't calculated."]}, "run_times": {"this_property": ["Our DFT code, r²SCAN single point (16 atoms, 54 k-points): 10 s on 4 vCPUs (Intel Xeon 6975P-C).", "Our DFT code, HSE06 single point (16 atoms, 36 k-points): 36 s on 16 vCPUs (Intel Xeon).", "Our DFT code, r²SCAN single point with band energies (16 atoms, 108 k-points, bands at 4 k-points): 10 s on 4 vCPUs (AMD EPYC 9R45).", "Our DFT code, r²SCAN DFPT Γ-point phonons, permittivity and Born charges with their ground state (16 atoms, 54 k-points, further k-points of its own for the field's response): 78 s on 4 vCPUs (AMD EPYC 9R45).", "pydefect, finite-size charge corrections, 78 runs: 2 to 3 s each on 4 vCPUs, summing to 2.8 min.", "Its runs, timed or not, include those on the perfect crystal, and the semilocal search for the defect's structures."]}}